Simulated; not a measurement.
{"formula": "AgZn5Al2", "space_group": "Pbam", "property": "electric field gradients and quadrupole couplings", "method": {"name": "r²SCAN", "program": "dft", "known_error": "In our tests on 74 crystals, 83 quadrupole couplings of various elements lay typically 10% from the measured ones, and within 25% four times in five, though small ones can be far off."}, "notes": ["The gradients are for atoms at rest. Vzz is the tensor's principal value of largest size. A coupling is the size of eQVzz/h, for the isotope's tabulated quadrupole moment Q (Stone, IAEA, INDC(NDS)-0833, 2021). A site's number counts its element's sites in the structure's order."], "caution": "Some of these results are doubtful; see the notes after them.", "values": {"sites": {"Ag": {"Vzz_1e21_V_per_m2": -2.62, "asymmetry": 0.23}, "Zn1": {"Vzz_1e21_V_per_m2": -2.23, "asymmetry": 0.83, "isotope": "67Zn", "quadrupole_coupling_size_MHz": 6.57, "highest_NQR_line_MHz": 1.79}, "Zn2": {"Vzz_1e21_V_per_m2": 1.47, "asymmetry": 0.0, "isotope": "67Zn", "quadrupole_coupling_size_MHz": 4.33, "highest_NQR_line_MHz": 1.3}, "Zn3": {"Vzz_1e21_V_per_m2": -1.52, "asymmetry": 0.04, "isotope": "67Zn", "quadrupole_coupling_size_MHz": 4.49, "highest_NQR_line_MHz": 1.35}, "Al": {"Vzz_1e21_V_per_m2": -0.74, "asymmetry": 0.87, "Vzz_axis": "along a (towards a neighbouring Zn)", "isotope": "27Al", "quadrupole_coupling_size_MHz": 2.64, "highest_NQR_line_MHz": 0.712}}}, "structure": {"cell": {"a": 5.428, "b": 11.561, "c": 3.872}, "sites": [["Ag", "2a", 0, 0, 0], ["Zn", "2c", 0, 0.5, 0], ["Zn", "4g", 0.0002, 0.2496, 0], ["Zn", "4h", 0.2448, 0.3713, 0.5], ["Al", "4h", 0.2469, 0.6269, 0.5]], "relaxed_in": "r²SCAN", "starting_structure": "a calculated one from the Alexandria database"}, "ground_state": {"method": "r²SCAN", "program": "dft", "energy_above_hull_meV_per_atom": 62, "magnetic_order": "none"}, "notes_on_the_results": {"notes": ["At Al, a coarser mesh of k-points changes the gradient by 11%.", "By Löwdin's projections, Al's p orbital along the axis of Vzz holds 1.10 electrons, and the two across it 1.04 each on average. These counts move charge from anions to cations, so they compare only between sites with like neighbours, and to about 0.03 electron. In our tests an imbalance of under 0.2 electron followed the gradient poorly.", "At Ag, Zn1, Zn2 and Zn3, a coarser mesh of k-points may change the gradient by up to a quarter, or by 0.04 × 10²¹ V/m² where it is small.", "Where the asymmetry is near 1, Vzz's sign and axis say little."]}, "run_times": {"this_property": ["r²SCAN single point with electric field gradients, 2 runs (16 atoms): 14 s (378 k-points) and 19 s (792 k-points) on 16 vCPUs (AMD EPYC).", "r²SCAN single point (16 atoms, 378 k-points): 17 s on 16 vCPUs (AMD EPYC).", "Together these used 13 vCPU-minutes."]}}